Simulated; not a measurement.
{"molecule": "FeI2(CO)2", "what": "How dicarbonyldiiodoiron ionises, takes up an electron and breaks into ions, in the gas", "formula": "C2FeI2O2", "ligands": {"CO": "carbonyl"}, "about": "Each species is calculated as one molecule in vacuum, in its lowest form found. Molecules are chosen to fill series, and some have never been made.", "series": ["The ions of Fe(CO)2X2, in the gas", "The ions of FeIₙ(CO)2, in the gas", "The ions of FeI2(CO)ₙ, in the gas", "Ions by the loss of X from Fe(CO)2X2, in the gas", "Ions by the loss of I from FeI2(CO)ₙ, in the gas", "Ions by the loss of CO from Fe(CO)2X2, in the gas", "Ions by the loss of CO from FeIₙ(CO)2, in the gas", "Ions by the loss of CO from FeI2(CO)ₙ, in the gas"], "method": {"program": "PySCF 2.15.1, with density fitting. Our own code converges most of its orbitals, by direct minimisation, moves the atoms, and does some of its sums in a faster order.", "structures": "Relaxed in ωB97X-D3(BJ) and def2-TZVP (def2-SVP on C and H past 12 atoms), with core potentials beyond Kr, and with diffuse s and p functions for an anion. Differences of its forces gave the harmonic vibrations. Hirshfeld's charges and spins rest on spherical, spin-restricted Hartree–Fock atoms in their ground configurations, with fractional fillings.", "search": "A neutral's shapes, conformers and spins were searched with the learned potential OrbMol-v2, and then with DFT. Each ion was relaxed in its likely spins, first in def2-SVP, from the neutral's structure, from forms that the potential proposed and, with up to 8 atoms, from stretched and bent ones. It's the lowest form that any start reached, even if its bonds changed. Other isomers weren't searched for, and may lie lower.", "energies": "Differences of single points on those structures, with all electrons and scalar relativity (X2C), in x2c-TZVPPall with diffuse s, p and d functions (on H, x2c-TZVPall with a diffuse s). Each electronic state is the lowest found in ωB97X-D3(BJ), and the other methods start from it. Open shells are unrestricted, and so is a singlet where that was found to lower it. The main method is ωB97M-V, whose VV10 term is added after convergence, and B2GP-PLYP is a double hybrid. Each species has the spin that is lowest in ωB97M-V, unless all three other functionals put another lower. PBE0, and r²SCAN more so, tend to spread a hole or an extra electron too widely, which makes such ions too stable. An anion counts only if it holds its electron, in ωB97M-V and at its own structure, since the energy of one that doesn't depends on the basis.", "CCSD(T)": "On BHandHLYP's determinant of the same state, in x2c-QZVPPall with diffuse s to f functions (on H, x2c-TZVPPall with diffuse s and p). The empty orbitals are cut to the natural ones with fillings over about 10⁻⁴, and MP2 adds the rest. The valence is correlated, with the outer core of groups 1 to 12 and the filled d shell of groups 13 and 14. It isn't extrapolated to a complete basis.", "shared_terms": "Every method's value includes the same spin–orbit shift, from two-component X2C with Boettger's screening, in a split-valence basis, with 30% exact and 70% non-collinear Slater exchange, whose spin part is scaled where a transition metal's spin would otherwise change. In tests that scaling itself lowered a state by up to 0.14 eV (2% of an ionisation energy), and which states had it isn't recorded. The shift can also miss much of a degenerate level's lowering, which matters most in small radicals of heavy metals. Adiabatic values and thresholds are for 0 K, with the same unscaled zero-point energies. Vertical ones have none. An affinity is positive where the anion lies below the neutral.", "neutrals_whose_search_was_refined_in_PBE0-D3(BJ)_in_dft": ["FeI(CO)2", "CO"]}, "checks_against_measurements": ["On 24 measured vertical ionisation energies of transition metals' compounds (d⁰ and d¹⁰ halides and oxides, metallocenes and two carbonyls), ωB97M-V is off by a mean of 0.22 eV (2.3%), which passes the limit of 5% that was set beforehand, as do its trends. It had no case like this one, so this counts as unchecked.", "On 23 measured adiabatic ionisation energies of transition metals' compounds (small oxides, carbonyls, Cp compounds and three monofluorides), ωB97M-V is off by a mean of 0.22 eV (2.9%), which passes the limit of 5% that was set beforehand, as do its trends. It had no case like this one, so this counts as unchecked.", "On 36 measured adiabatic electron affinities of transition metals' compounds (mostly oxides and carbonyls, with only two halides), ωB97M-V is off by a mean of 0.20 eV (9.8%), which passes the limit of 12% that was set beforehand, as do its trends. It had no case like this one, so this counts as unchecked.", "On 14 measured vertical detachment energies (two thirds of them of metal halides' closed-shell anions), ωB97M-V is off by a mean of 0.13 eV (2.7%), but that is too few to judge. It gave no value for 1 more. Its mean signed error is -2.0%, and its largest is 0.22 eV. Its differences between related molecules are 17% off, and 5 of the 5 that are clearly not zero have the right sign. The other methods' mean errors are PBE0-D3(BJ) 11.1% on 14, r²SCAN-D4 15.0% on 14, B2GP-PLYP-D3(BJ) 5.4% on 14, CCSD(T) 1.2% on 14.", "On 16 measured thresholds of dissociative ionisation (of halomethanes, three hydrides and three carbonyls), ωB97M-V is off by a mean of 0.25 eV (2.1%), which passes the limit of 3% that was set beforehand, as do its trends. It had no case like this one, so this counts as unchecked.", "Vertical affinities and the other thresholds have no check of their own."], "check_of_the_search": "120 of these molecules, of up to 25 atoms, were drawn at random and calculated again from other starts, with twice the search. Of 63 main-group ones, 59 kept their ionisation energies and adiabatic affinity within 0.05 eV (about 0.5% of an ionisation energy), and in 1 a value changed by over 0.2 eV or only one search found the ion. Of 57 with a transition metal, 54 kept their ionisation energies and adiabatic affinity within 0.05 eV (about 0.5% of an ionisation energy), and in none a value changed by over 0.2 eV or only one search found the ion.", "check_in_a_second_code": "Psi4 1.11 repeated ωB97M-V's single points for 56 small molecules drawn at random, from its own first guess and with no search for the electronic state. Of 99 adiabatic ionisation energies and affinities, 88 agree within 0.02 eV (about 0.2% of an ionisation energy, or 1% of an affinity), and 9 differ by over 0.1 eV. In 8 of those Psi4's total energies are the higher, as they would be if it stopped in a higher state. The median difference is 0.3 meV. ", "doubts": ["ωB97X-D3(BJ)'s bonds from iodine to heavy atoms are often 1 to 2% shorter than PBE0-D3(BJ)'s, and probably too short and stiff. We estimate that this lowers every method's vertical affinity and detachment energy by about 0.05 eV for each iodine, and by up to 0.3 eV (10 to 17%) in SnI4.", "Some of these results are doubtful; see the notes after them."], "ionisation": {"vertical_ionisation_energy": {"eV": {"ωB97M-V": 8.91, "PBE0-D3(BJ)": 8.58, "r²SCAN-D4": 8.36, "B2GP-PLYP-D3(BJ)": 8.51, "CCSD(T)": 8.45}, "agreement": "They agree on its sign, and span 0.55 eV (6% of ωB97M-V's).", "of_which_eV": {"spin–orbit": -0.06}}, "adiabatic_ionisation_energy": {"the_ion_is": "rearranged", "eV": {"ωB97M-V": 8.62, "PBE0-D3(BJ)": 8.54, "r²SCAN-D4": 8.62, "B2GP-PLYP-D3(BJ)": 8.56, "CCSD(T)": 8.64}, "agreement": "They agree on its sign, and span 0.10 eV (1% of ωB97M-V's).", "of_which_eV": {"zero-point": 0.01, "spin–orbit": -0.06}}, "the_ion's_relaxation_from_the_neutral's_structure_in_ωB97M-V_eV": -0.3, "the_orbital_that_is_emptied_in_ωB97M-V": {"percent_on": {"Fe 3d": 89, "C 2p": 5}, "rms_radius_Å": 1.1, "without_that_electron_it_is_a": "sextet"}, "notes": ["FeI2(CO)2⁺ has 1 new I–I contact at a bonding distance (3.16 Å).", "A spectrum is unlikely to show the adiabatic value, since that form is so unlike the neutral, and a barrier may lie between them.", "In the search's def2-SVP, the lowest form with the neutral's bonds is a sextet 0.2 eV higher, which may not be a minimum."]}, "attachment": {"vertical_electron_affinity": {"eV": {"ωB97M-V": 2.38, "PBE0-D3(BJ)": 2.35, "r²SCAN-D4": 2.48, "B2GP-PLYP-D3(BJ)": 2.14, "CCSD(T)": 2.22}, "agreement": "They agree on its sign, and span 0.34 eV (14% of ωB97M-V's).", "of_which_eV": {"spin–orbit": -0.01}}, "adiabatic_electron_affinity": {"eV": {"ωB97M-V": 2.84, "PBE0-D3(BJ)": 2.96, "r²SCAN-D4": 3.24, "B2GP-PLYP-D3(BJ)": 2.82, "CCSD(T)": 2.93}, "agreement": "They agree on its sign, and span 0.42 eV (15% of ωB97M-V's).", "of_which_eV": {"zero-point": 0.0, "spin–orbit": -0.01}}, "anion's_vertical_detachment_energy": {"eV": {"ωB97M-V": 3.3, "PBE0-D3(BJ)": 3.21, "r²SCAN-D4": 3.23, "B2GP-PLYP-D3(BJ)": 3.16, "CCSD(T)": 3.18}, "agreement": "They agree on its sign, and span 0.14 eV (4% of ωB97M-V's).", "of_which_eV": {"spin–orbit": -0.03}}, "the_ion's_relaxation_from_the_neutral's_structure_in_ωB97M-V_eV": -0.46, "the_extra_electron's_orbital_in_the_relaxed_anion_in_ωB97M-V": {"percent_on": {"Fe 3d": 64, "I 5p": 14, "C 2p": 12, "O 2p": 7}, "rms_radius_Å": 1.7, "without_that_electron_it_is_a": "quintet"}}, "breaking": {"a_threshold_is": "The least energy that an electron has to bring, for two parts at rest in their lowest forms. An ion can appear later than that, since no barrier or rate of breaking is calculated, and attachment happens only at the molecule's resonances, which aren't calculated either. A negative threshold means that the step gives out energy. To break a bond into neutrals or an ion pair, an electron usually has to excite the molecule first, which can take several eV more than the energy given. Only the breaks that are listed were calculated, and another, such as one within a ligand or the loss of H2 or HX, may need less.", "breaks": [{"parts": [{"species": "FeI(CO)2", "name": "dicarbonyliodoiron", "spins": {"FeI(CO)2": "quartet", "FeI(CO)2⁺": "quintet", "FeI(CO)2⁻": "triplet"}, "in_ωB97M-V_eV": {"adiabatic ionisation energy": 7.74, "adiabatic electron affinity": 1.93}}, {"species": "I", "name": "iodine atom", "spins": {"I": "doublet", "I⁺": "triplet", "I⁻": "singlet"}, "in_ωB97M-V_eV": {"adiabatic ionisation energy": 10.32, "adiabatic electron affinity": 2.92}}], "thresholds": [{"bond dissociation energy at 0 K": "FeI2(CO)2 → FeI(CO)2 + I", "eV": {"ωB97M-V": 2.03, "PBE0-D3(BJ)": 2.06, "r²SCAN-D4": 1.92, "B2GP-PLYP-D3(BJ)": 1.97, "CCSD(T)": 2.14}, "agreement": "They agree on its sign, and span 0.22 eV (11% of ωB97M-V's).", "of_which_eV": {"zero-point": -0.01, "spin–orbit": -0.29}}, {"dissociative ionisation": "e⁻ + FeI2(CO)2 → FeI(CO)2⁺ + I + 2 e⁻", "eV": {"ωB97M-V": 9.77, "PBE0-D3(BJ)": 9.88, "r²SCAN-D4": 10.03, "B2GP-PLYP-D3(BJ)": 9.82, "CCSD(T)": 9.84}, "agreement": "They agree on its sign, and span 0.26 eV (3% of ωB97M-V's).", "of_which_eV": {"zero-point": -0.01, "spin–orbit": -0.3}, "dissociation_energy_of_FeI2(CO)2⁺_into_these_in_ωB97M-V_eV": 1.15}, {"dissociative ionisation": "e⁻ + FeI2(CO)2 → FeI(CO)2 + I⁺ + 2 e⁻", "eV": {"ωB97M-V": 12.35, "PBE0-D3(BJ)": 12.43, "r²SCAN-D4": 12.31, "B2GP-PLYP-D3(BJ)": 12.24, "CCSD(T)": 12.39}, "agreement": "They agree on its sign, and span 0.19 eV (2% of ωB97M-V's).", "of_which_eV": {"zero-point": -0.01, "spin–orbit": -0.5}, "dissociation_energy_of_FeI2(CO)2⁺_into_these_in_ωB97M-V_eV": 3.73}, {"dissociative attachment": "e⁻ + FeI2(CO)2 → FeI(CO)2⁻ + I", "eV": {"ωB97M-V": 0.1, "PBE0-D3(BJ)": -0.1, "r²SCAN-D4": -0.72, "B2GP-PLYP-D3(BJ)": -0.02, "CCSD(T)": -0.2}, "agreement": "They disagree on its sign, and span 0.82 eV (820% of ωB97M-V's).", "of_which_eV": {"zero-point": 0.0, "spin–orbit": -0.28}, "dissociation_energy_of_FeI2(CO)2⁻_into_these_in_ωB97M-V_eV": 2.94}, {"dissociative attachment": "e⁻ + FeI2(CO)2 → FeI(CO)2 + I⁻", "eV": {"ωB97M-V": -0.89, "PBE0-D3(BJ)": -0.9, "r²SCAN-D4": -1.08, "B2GP-PLYP-D3(BJ)": -0.94, "CCSD(T)": -0.8}, "agreement": "They agree on its sign, and span 0.28 eV (31% of ωB97M-V's).", "of_which_eV": {"zero-point": -0.01, "spin–orbit": 0.02}, "dissociation_energy_of_FeI2(CO)2⁻_into_these_in_ωB97M-V_eV": 1.95}, {"ion pair": "e⁻ + FeI2(CO)2 → FeI(CO)2⁺ + I⁻ + e⁻", "eV": {"ωB97M-V": 6.84, "PBE0-D3(BJ)": 6.92, "r²SCAN-D4": 7.02, "B2GP-PLYP-D3(BJ)": 6.9, "CCSD(T)": 6.9}, "agreement": "They agree on its sign, and span 0.18 eV (3% of ωB97M-V's).", "of_which_eV": {"zero-point": -0.01, "spin–orbit": 0.01}}]}, {"parts": [{"species": "FeI2(CO)", "name": "carbonyldiiodoiron", "spins": {"FeI2(CO)": "quintet", "FeI2(CO)⁺": "quartet", "FeI2(CO)⁻": "quartet"}, "in_ωB97M-V_eV": {"adiabatic ionisation energy, to FeI2(CO)⁺ (rearranged)": 8.96, "adiabatic electron affinity": 2.74}, "notes": ["FeI2(CO)⁺ has 1 new I–I contact at a bonding distance (3.16 Å)."]}, {"species": "CO", "name": "carbon monoxide", "spins": {"CO": "singlet", "CO⁺": "doublet"}, "in_ωB97M-V_eV": {"adiabatic ionisation energy": 14.21}, "notes": ["No form of CO⁻ was found that holds its electron and lies less than 1 eV above CO, in ωB97X-D3(BJ) and without zero-point energy."]}], "thresholds": [{"bond dissociation energy at 0 K": "FeI2(CO)2 → FeI2(CO) + CO", "eV": {"ωB97M-V": 0.54, "PBE0-D3(BJ)": 0.69, "r²SCAN-D4": 0.9, "B2GP-PLYP-D3(BJ)": 0.6, "CCSD(T)": 0.65}, "agreement": "They agree on its sign, and span 0.36 eV (67% of ωB97M-V's).", "of_which_eV": {"zero-point": -0.06, "spin–orbit": 0.0}}, {"dissociative ionisation": "e⁻ + FeI2(CO)2 → FeI2(CO)⁺ (rearranged) + CO + 2 e⁻", "eV": {"ωB97M-V": 9.5, "PBE0-D3(BJ)": 9.52, "r²SCAN-D4": 9.71, "B2GP-PLYP-D3(BJ)": 9.51, "CCSD(T)": 9.61}, "agreement": "They agree on its sign, and span 0.21 eV (2% of ωB97M-V's).", "of_which_eV": {"zero-point": -0.05, "spin–orbit": -0.06}, "dissociation_energy_of_FeI2(CO)2⁺_into_these_in_ωB97M-V_eV": 0.88}, {"dissociative ionisation": "e⁻ + FeI2(CO)2 → FeI2(CO) + CO⁺ + 2 e⁻", "eV": {"ωB97M-V": 14.75, "PBE0-D3(BJ)": 14.67, "r²SCAN-D4": 14.73, "B2GP-PLYP-D3(BJ)": 14.63, "CCSD(T)": 14.64}, "agreement": "They agree on its sign, and span 0.12 eV (1% of ωB97M-V's).", "of_which_eV": {"zero-point": -0.06, "spin–orbit": 0.0}, "dissociation_energy_of_FeI2(CO)2⁺_into_these_in_ωB97M-V_eV": 6.13}, {"dissociative attachment": "e⁻ + FeI2(CO)2 → FeI2(CO)⁻ + CO", "eV": {"ωB97M-V": -2.2, "PBE0-D3(BJ)": -2.14, "r²SCAN-D4": -2.2, "B2GP-PLYP-D3(BJ)": -2.43, "CCSD(T)": -2.2}, "agreement": "They agree on its sign, and span 0.29 eV (13% of ωB97M-V's).", "of_which_eV": {"zero-point": -0.06, "spin–orbit": 0.02}, "dissociation_energy_of_FeI2(CO)2⁻_into_these_in_ωB97M-V_eV": 0.65}, {"ion pair": "e⁻ + FeI2(CO)2 → FeI2(CO)⁻ + CO⁺ + e⁻", "eV": {"ωB97M-V": 12.02, "PBE0-D3(BJ)": 11.83, "r²SCAN-D4": 11.64, "B2GP-PLYP-D3(BJ)": 11.6, "CCSD(T)": 11.79}, "agreement": "They agree on its sign, and span 0.42 eV (3% of ωB97M-V's).", "of_which_eV": {"zero-point": -0.05, "spin–orbit": 0.02}}]}], "notes": ["In ωB97M-V the lowest dissociative ionisation here is e⁻ + FeI2(CO)2 → FeI2(CO)⁺ (rearranged) + CO + 2 e⁻, at 9.50 eV. It's the lowest in the other methods too.", "Of the thresholds given, the lowest whose ion keeps its own bonds is e⁻ + FeI2(CO)2 → FeI(CO)2⁺ + I + 2 e⁻, at 9.77 eV.", "In ωB97M-V the lowest dissociative attachment here is e⁻ + FeI2(CO)2 → FeI2(CO)⁻ + CO, at -2.20 eV. It's the lowest in the other methods too."]}, "structures": [{"species": "FeI2(CO)2", "spin": "quintet", "⟨S²⟩_in_ωB97M-V": 6.04, "spins_relaxed": ["singlet", "triplet", "quintet"], "electronic_energies_of_other_low_spins_over_this_one_eV": {"triplet": {"ωB97M-V": 0.3, "PBE0-D3(BJ)": 0.18, "r²SCAN-D4": -0.05, "B2GP-PLYP-D3(BJ)": 0.19}}, "starts_relaxed": {"by the learned potential": 30, "by DFT": 15}, "in_ωB97X-D3(BJ)": {"parts": [{"part": "Fe", "count": 1, "Hirshfeld_charge_e": 0.17, "Hirshfeld_spin": 3.49}, {"part": "I", "count": 2, "distances_Å": {"Fe–I": 2.496}, "Hirshfeld_charge_e": -0.23, "Hirshfeld_spin": 0.22}, {"part": "CO", "count": 2, "distances_Å": {"Fe–C": 2.124}, "Hirshfeld_charge_e": 0.14, "Hirshfeld_spin": 0.04}], "angles_degrees": {"C–Fe–C": [100], "C–Fe–I": [102, 103], "I–Fe–I": [140]}, "zero_point_energy_eV": 0.431, "harmonic_wavenumbers_cm⁻¹": "36 42 43 56 57 171 247 252 252 294 307 318 337 2268 2274", "atoms_Å": "Fe 0.000 0.000 0.000; I 0.487 -2.331 0.749; I -0.071 1.371 -2.085; C 1.238 1.171 1.269; O 1.978 1.757 1.873; C -1.894 0.374 0.886; O -2.936 0.500 1.281"}}, {"species": "FeI2(CO)2⁺", "spin": "quartet", "⟨S²⟩_in_ωB97M-V": 4.56, "spins_relaxed": ["doublet", "quartet", "sextet"], "electronic_energies_of_other_low_spins_over_this_one_eV": {"sextet": {"ωB97M-V": 0.16, "PBE0-D3(BJ)": 0.16, "r²SCAN-D4": 0.21, "B2GP-PLYP-D3(BJ)": 0.12}, "doublet": {"ωB97M-V": 0.5, "PBE0-D3(BJ)": 0.44, "r²SCAN-D4": 0.23, "B2GP-PLYP-D3(BJ)": 0.44, "note": "This is a mixture of spins (⟨S²⟩ is 1.81 in ωB97M-V), so the pure doublet's gap may differ much."}}, "starts_relaxed": {"by the learned potential": 44, "by DFT": 25}, "in_ωB97X-D3(BJ)": {"parts": [{"part": "Fe", "count": 1, "Hirshfeld_charge_e": 0.27, "Hirshfeld_spin": 3.46}, {"part": "I", "count": 2, "distances_Å": {"Fe–I": 2.491}, "Hirshfeld_charge_e": 0.13, "Hirshfeld_spin": -0.28}, {"part": "CO", "count": 2, "distances_Å": {"Fe–C": 2.139}, "Hirshfeld_charge_e": 0.23, "Hirshfeld_spin": 0.05}], "angles_degrees": {"C–Fe–C": [99], "C–Fe–I": [120], "I–Fe–I": [79]}, "zero_point_energy_eV": 0.437, "harmonic_wavenumbers_cm⁻¹": "32 42 44 56 100 193 216 254 256 269 282 301 348 2323 2328", "atoms_Å": "Fe 0.000 0.000 0.000; I -1.228 0.829 -2.003; I 1.702 -0.333 -1.788; C -0.743 -1.675 1.105; O -1.139 -2.582 1.620; C 0.411 1.335 1.619; O 0.647 2.081 2.414"}}, {"species": "FeI2(CO)2⁻", "spin": "quartet", "⟨S²⟩_in_ωB97M-V": 3.89, "spins_relaxed": ["doublet", "quartet", "sextet"], "electronic_energies_of_other_low_spins_over_this_one_eV": {"doublet": {"ωB97M-V": 0.51, "PBE0-D3(BJ)": 0.4, "r²SCAN-D4": 0.02, "B2GP-PLYP-D3(BJ)": 0.27}}, "starts_relaxed": {"by the learned potential": 44, "by DFT": 18}, "in_ωB97X-D3(BJ)": {"parts": [{"part": "Fe", "count": 1, "Hirshfeld_charge_e": -0.01, "Hirshfeld_spin": 2.94}, {"part": "I", "count": 2, "distances_Å": {"Fe–I": 2.593}, "Hirshfeld_charge_e": -0.43, "Hirshfeld_spin": 0.1}, {"part": "CO", "count": 2, "distances_Å": {"Fe–C": 1.932}, "Hirshfeld_charge_e": -0.07, "Hirshfeld_spin": -0.07}], "angles_degrees": {"C–Fe–C": [89], "C–Fe–I": [108, 109], "I–Fe–I": [127]}, "zero_point_energy_eV": 0.429, "harmonic_wavenumbers_cm⁻¹": "32 38 44 50 72 157 237 257 312 337 352 397 482 2024 2136", "atoms_Å": "Fe 0.000 0.000 0.000; I 0.566 -2.492 0.439; I -0.027 1.207 -2.294; C 0.980 1.077 1.269; O 1.508 1.720 2.049; C -1.631 0.433 0.941; O -2.562 0.721 1.533"}}], "notes_on_the_results": {"doubts": ["ωB97M-V is 0.46 eV from CCSD(T) for the vertical ionisation energy, so the main value is unsure.", "CCSD(T) is unsure, since its triples move it by 0.62 eV for e⁻ + FeI2(CO)2 → FeI(CO)2⁻ + I.", "The spin–orbit shift, which is only rough for a transition metal's ions, is 0.50 eV for e⁻ + FeI2(CO)2 → FeI(CO)2 + I⁺ + 2 e⁻.", "The methods disagree on the spin of FeI2(CO)2: the triplet is lower in r²SCAN-D4, by up to 0.05 eV. The relaxed FeI2(CO)2 is taken as the quintet in every method.", "In ωB97M-V, FeI2(CO)2⁺ is a mixture of spins (⟨S²⟩ is 4.56, against 3.75 for a pure quartet), and no energy is corrected for that.", "In the reference determinant of B2GP-PLYP-D3(BJ), FeI2(CO)2⁻ is a mixture of spins (⟨S²⟩ is 4.25, against 3.75 for a pure quartet), which makes B2GP-PLYP-D3(BJ) less sure.", "In ωB97M-V, FeI(CO)2⁻ is a mixture of spins (⟨S²⟩ is 2.40, against 2.00 for a pure triplet), and no energy is corrected for that.", "In ωB97M-V, FeI2(CO)⁺ is a mixture of spins (⟨S²⟩ is 4.52, against 3.75 for a pure quartet), and no energy is corrected for that.", "In the reference determinant of B2GP-PLYP-D3(BJ), FeI2(CO)⁻ is a mixture of spins (⟨S²⟩ is 4.12, against 3.75 for a pure quartet), which makes B2GP-PLYP-D3(BJ) less sure.", "In the reference determinant of B2GP-PLYP-D3(BJ), FeI2(CO)2⁻ at the neutral's structure is a mixture of spins (⟨S²⟩ is 4.28, against 3.75 for a pure quartet), which makes B2GP-PLYP-D3(BJ) less sure.", "In r²SCAN-D4 and CCSD(T) the adiabatic ionisation energy is above the vertical one, by up to 0.25 eV in electronic energy, which a method's own lowest structures and states couldn't give. These are single points on ωB97X-D3(BJ)'s, so at least one of the two values is poor there."]}, "run_times": ["search over shapes, conformers and spins, with the learned potential OrbMol-v2, 2 runs (5 to 7 atoms): 23 to 30 s each on 4 vCPUs (AMD EPYC).", "ωB97X-D3(BJ) relaxations of a neutral species, with its vibrations, and its single points in four functionals and with spin–orbit coupling, and its ions at that structure, its Hartree–Fock orbitals and its dipole in small fields, in PySCF, 3 runs (5 to 7 atoms): 1,435 to 3,146 s each on 8 vCPUs (AMD EPYC).", "CCSD(T) in a quadruple-zeta basis, in PySCF, 6 runs (7 atoms): 2,327 to 7,157 s each on 32 vCPUs (AMD EPYC, Intel Xeon).", "search over the ions' shapes, conformers and spins, with the learned potential OrbMol-v2, 3 runs (5 to 7 atoms): 34 to 44 s each on 4 vCPUs (AMD EPYC, Intel Xeon).", "ωB97X-D3(BJ) relaxations of a cation, with its vibrations, and its single points in four functionals and with spin–orbit coupling, in PySCF, 3 runs (5 to 7 atoms): 1,540 to 5,580 s each on 8 vCPUs (AMD EPYC).", "ωB97X-D3(BJ) relaxations of an anion, with its vibrations, and its single points in four functionals and with spin–orbit coupling, in PySCF, 3 runs (5 to 7 atoms): 1,287 to 4,674 s each on 8 vCPUs (AMD EPYC, Intel Xeon).", "CCSD(T) in a quadruple-zeta basis, in PySCF, 12 runs (5 to 6 atoms): 1,126 to 4,081 s each on 16 vCPUs (AMD EPYC, Intel Xeon).", "ωB97X-D3(BJ) relaxations of a neutral species, with its vibrations, and its single points in four functionals and with spin–orbit coupling, and its ions at that structure, its Hartree–Fock orbitals and its dipole in small fields, in PySCF, 2 runs (1 to 2 atoms): 21 to 43 s each on 4 vCPUs (AMD EPYC).", "CCSD(T) in a quadruple-zeta basis, in PySCF, 5 runs (1 to 2 atoms): 7 to 45 s each on 4 vCPUs (AMD EPYC).", "ωB97X-D3(BJ) relaxations of a cation, with its vibrations, and its single points in four functionals and with spin–orbit coupling, in PySCF, 2 runs (1 to 2 atoms): 26 to 61 s each on 4 vCPUs (AMD EPYC).", "ωB97X-D3(BJ) relaxations of an anion, with its vibrations, and its single points in four functionals and with spin–orbit coupling, in PySCF (1 atoms): 39 s on 4 vCPUs (AMD EPYC).", "ωB97X-D3(BJ) relaxations of an anion, in PySCF (2 atoms): 14 s on 4 vCPUs (AMD EPYC)."]}